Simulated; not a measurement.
{"material": "Ti(0001) on RuO₂(110) (rutile structure)", "family": "metal films on ceramics with which they would react", "design": {"metal": "Ti(0001)", "substrate": "RuO2(110)"}, "interface": "Ti(0001) on RuO₂(110) (rutile structure)", "metal_structure": "hcp", "model": "A clean film on a clean face, at 0 K. It is strained to a common cell with at least six of its atoms to a layer, and never to a smaller one or a multiple of that, even where the two lattices match, so it usually meets the face at many different sites. The work of adhesion is the work to part them, or twice the metal's surface energy if that is less. The contact angle follows from it by the Young–Dupré equation.", "method": "r²SCAN+rVV10 with PAW at 450 eV, in the DFT code. The learned potential PET-MAD searched for the face's reconstruction and the film's placing, and DFT relaxed the lowest that it found, with the ceramic's lower half held and the film's outer layers rigid. There is no dipole correction. Each material's crystal and surface energy, and an insulator's band edges, were calculated once beforehand, and aren't among this design's timed runs.", "check_against_measurements": {"summary": "This method failed its check. On 45 pairs that would react, changes in the work of adhesion were 1.3 J/m² from those of liquid drops, mostly read at second hand, where 0.45 was allowed and predicting none gives 0.94. Under half of the large changes had the right sign. The drops' works were divided by 0.78, for temperature. A real drop lies on the products of its reaction, while this film lies on the unreacted crystal. The angle was not scored, and the height and any barrier are unchecked.", "properties": {}}, "caution": "Some of these results are doubtful; see the notes after them.", "work_of_adhesion_J_per_m2": 4.81, "work_to_part_J_per_m2": 7.48, "work_to_part_before_sides_relax_J_per_m2": 12.91, "work_to_part_by_PET_MAD_J_per_m2": 6.82, "given_back_as_sides_relax_J_per_m2": {"film": 0.64, "ceramic": 4.8}, "contact_angle_degrees": 0, "metal_surface_energy_J_per_m2": 2.4, "ceramic_surface_energy_mean_of_both_faces_J_per_m2": 1.71, "first_layer_above_highest_ceramic_atom_angstrom": -1.31, "first_layer_to_nearest_ceramic_atom": {"Ti–O": {"least_angstrom": 1.9, "mean_angstrom": 1.99, "film_atoms": 15, "film_atoms_near_the_least": 15, "near_means_within_angstrom": 0.35}, "Ti–Ru": {"least_angstrom": 2.27, "mean_angstrom": 2.47, "film_atoms": 15, "film_atoms_near_the_least": 14, "near_means_within_angstrom": 0.35}}, "in_the_top_angstrom_of_a_cell_of_the_bare_face": "1 O", "area_angstrom2": 117.6, "film_principal_strains": [0.0497, 0.0063], "angle_as_laid_between_film_shortest_in_plane_bond_and_face_shortest_repeat_degrees": 16.2, "k_mesh": [3, 2, 1], "crystals": ["RuO₂ is indexed in P42/mnm, with a = 4.467 Å, c = 3.104 Å, as DFT relaxed it. It started from the Crystallography Open Database's entry 9007541, which PET-MAD relaxed first."], "structure_relaxed_by_PET_MAD": {"cell_angstrom": [[-6.317, 6.208, 0.0], [-6.317, -12.415, 0.0], [0.0, 0.0, 27.623]], "elements": ["O", "O", "O", "O", "O", "O", "Ru", "Ru", "Ru", "Ru", "Ru", "Ru", "Ru", "Ru", "Ru", "Ru", "Ru", "Ru", "O", "O", "O", "O", "O", "O", "O", "O", "O", "O", "O", "O", "O", "O", "O", "O", "O", "O", "O", "O", "O", "O", "O", "O", "Ru", "Ru", "Ru", "Ru", "Ru", "Ru", "Ru", "Ru", "Ru", "Ru", "Ru", "Ru", "O", "O", "O", "O", "O", "O", "O", "O", "O", "O", "O", "O", "O", "O", "O", "O", "O", "O", "O", "O", "O", "O", "O", "O", "Ru", "Ru", "Ru", "Ru", "Ru", "Ru", "Ru", "Ru", "Ru", "Ru", "Ru", "Ru", "O", "O", "O", "O", "O", "O", "O", "O", "O", "O", "O", "O", "O", "O", "O", "O", "O", "O", "Ti", "Ti", "Ti", "Ti", "Ti", "Ti", "Ti", "Ti", "Ti", "Ti", "Ti", "Ti", "Ti", "Ti", "Ti", "Ti", "Ti", "Ti", "Ti", "Ti", "Ti", "Ti", "Ti", "Ti", "Ti", "Ti", "Ti", "Ti", "Ti", "Ti", "Ti", "Ti", "Ti", "Ti", "Ti", "Ti", "Ti", "Ti", "Ti", "Ti", "Ti", "Ti", "Ti", "Ti", "Ti", "Ti", "Ti", "Ti", "Ti", "Ti", "Ti", "Ti", "Ti", "Ti", "Ti", "Ti", "Ti", "Ti", "Ti", "Ti"], "positions_angstrom": [[-3.16, 3.102, 5.5], [-9.477, -6.209, 5.5], [-9.477, -3.105, 5.5], [-3.16, -0.001, 5.5], [-3.16, -6.209, 5.5], [-3.16, -3.105, 5.5], [-6.318, -9.313, 6.749], [-6.318, -6.209, 6.749], [-6.318, -3.105, 6.749], [-0.001, -0.002, 6.749], [-6.318, -0.002, 6.749], [-6.318, 3.102, 6.749], [-9.477, -7.761, 6.582], [-9.477, -4.657, 6.582], [-9.477, -1.553, 6.582], [-3.16, 1.551, 6.582], [-3.16, -4.657, 6.582], [-3.16, -1.553, 6.582], [-5.114, 4.654, 6.62], [-11.432, -4.657, 6.62], [-5.114, -7.761, 6.62], [-5.114, 1.55, 6.62], [-5.114, -4.657, 6.62], [-5.114, -1.553, 6.62], [-7.522, -7.761, 6.62], [-7.522, -4.658, 6.62], [-7.522, -1.554, 6.62], [-7.522, -10.865, 6.62], [-7.522, 1.55, 6.62], [-1.205, -1.554, 6.62], [-3.159, 3.103, 7.896], [-9.477, -6.208, 7.896], [-9.477, -3.104, 7.896], [-3.159, -0.001, 7.896], [-3.159, -6.208, 7.896], [-3.159, -3.104, 7.896], [-6.317, -9.312, 8.608], [-6.317, -6.208, 8.608], [-6.317, -3.104, 8.608], [-0.0, -0.0, 8.608], [-6.317, -0.0, 8.608], [-6.317, 3.104, 8.608], [-3.159, 3.104, 9.824], [-9.476, -6.208, 9.824], [-9.476, -3.104, 9.824], [-3.159, -0.0, 9.824], [-3.159, -6.208, 9.824], [-3.159, -3.104, 9.824], [-6.317, -7.76, 9.824], [-6.317, -4.656, 9.824], [-6.317, -1.552, 9.824], [-6.317, -10.863, 9.824], [-6.317, 1.552, 9.824], [-6.317, 4.656, 9.824], [-8.246, -7.76, 9.824], [-8.246, -4.656, 9.824], [-8.246, -1.552, 9.824], [-1.929, 1.552, 9.824], [-8.246, 1.552, 9.824], [-1.929, -1.552, 9.824], [-10.705, -7.76, 9.824], [-10.705, -4.656, 9.824], [-4.388, -7.76, 9.824], [-4.388, 1.552, 9.824], [-4.388, -4.656, 9.824], [-4.388, -1.552, 9.824], [-6.31, -9.243, 11.07], [-6.386, -6.249, 11.113], [-6.362, -3.104, 11.063], [0.034, 0.001, 11.054], [-6.35, 0.029, 11.158], [-6.308, 3.053, 11.059], [-3.154, 3.178, 11.734], [-9.371, -6.266, 11.741], [-9.334, -3.103, 11.785], [-3.226, 0.063, 11.791], [-3.048, -6.22, 11.769], [-3.153, -3.079, 11.757], [-6.227, -9.268, 13.107], [-6.348, -6.352, 13.198], [-6.266, -3.16, 13.095], [0.103, 0.056, 13.031], [-6.151, 0.055, 13.228], [-6.309, 3.215, 13.053], [-9.448, -7.794, 13.09], [-9.385, -4.786, 12.878], [-9.368, -1.443, 12.996], [-3.049, 1.743, 12.975], [-3.208, -4.638, 12.894], [-3.106, -1.612, 12.945], [-5.042, 4.677, 13.118], [-11.326, -4.592, 12.792], [-4.976, -7.745, 13.553], [-5.006, 1.684, 13.377], [-5.148, -4.786, 12.828], [-5.07, -1.583, 12.992], [-7.582, -7.875, 13.821], [-7.527, -4.714, 13.541], [-7.435, -1.54, 13.425], [-7.422, -10.801, 12.874], [-7.585, 1.591, 13.631], [-1.173, -1.45, 12.946], [-4.473, 2.964, 15.535], [-10.306, -5.647, 16.189], [-9.455, -3.054, 14.322], [-2.729, 0.054, 14.201], [-9.788, 0.505, 15.569], [-3.76, -0.676, 16.36], [-1.477, -1.391, 14.924], [-4.024, 1.016, 15.215], [-4.782, -1.876, 14.922], [-5.228, -4.936, 14.82], [-6.279, -8.099, 15.36], [-7.432, -11.008, 14.854], [-6.316, 2.281, 15.17], [-7.822, -0.201, 14.928], [-7.645, -3.125, 15.124], [-8.345, -5.92, 15.016], [-8.934, -8.815, 15.266], [-2.71, -3.922, 15.173], [-10.053, -1.493, 15.416], [-10.903, -4.4, 14.734], [-11.238, -7.388, 15.111], [-2.378, 0.415, 17.523], [-4.463, 2.749, 17.499], [-5.368, -0.332, 17.49], [-5.931, -3.449, 17.436], [-6.761, -6.196, 17.413], [-7.709, -9.235, 17.59], [-6.68, 4.533, 17.587], [-7.326, 1.699, 17.614], [-8.061, -1.505, 17.531], [-9.031, -4.276, 17.403], [-9.61, -7.041, 17.532], [-3.183, -2.353, 17.416], [-3.884, -5.486, 17.484], [-4.794, -8.464, 17.7], [-11.974, -5.113, 17.37], [-1.889, -1.349, 19.81], [-3.994, 0.72, 19.81], [-4.837, -2.177, 19.81], [-5.679, -5.074, 19.81], [-6.521, -7.97, 19.81], [-7.364, -10.867, 19.81], [-6.1, 2.789, 19.81], [-6.942, -0.108, 19.81], [-7.785, -3.004, 19.81], [-8.627, -5.901, 19.81], [-9.469, -8.798, 19.81], [-2.731, -4.246, 19.81], [-9.89, -0.935, 19.81], [-10.733, -3.832, 19.81], [-11.575, -6.729, 19.81], [-2.31, 0.306, 22.123], [-4.416, 2.376, 22.123], [-5.258, -0.521, 22.123], [-6.1, -3.418, 22.123], [-6.942, -6.315, 22.123], [-7.785, -9.212, 22.123], [-6.521, 4.445, 22.123], [-7.364, 1.548, 22.123], [-8.206, -1.349, 22.123], [-9.048, -4.246, 22.123], [-9.89, -7.143, 22.123], [-3.152, -2.591, 22.123], [-3.994, -5.487, 22.123], [-4.837, -8.384, 22.123], [-11.996, -5.074, 22.123]]}, "structure_relaxed_by_DFT": {"cell_angstrom": [[-6.317, 6.208, 0.0], [-6.317, -12.415, 0.0], [0.0, 0.0, 27.623]], "elements": ["O", "O", "O", "O", "O", "O", "Ru", "Ru", "Ru", "Ru", "Ru", "Ru", "Ru", "Ru", "Ru", "Ru", "Ru", "Ru", "O", "O", "O", "O", "O", "O", "O", "O", "O", "O", "O", "O", "O", "O", "O", "O", "O", "O", "O", "O", "O", "O", "O", "O", "Ru", "Ru", "Ru", "Ru", "Ru", "Ru", "Ru", "Ru", "Ru", "Ru", "Ru", "Ru", "O", "O", "O", "O", "O", "O", "O", "O", "O", "O", "O", "O", "O", "O", "O", "O", "O", "O", "O", "O", "O", "O", "O", "O", "Ru", "Ru", "Ru", "Ru", "Ru", "Ru", "Ru", "Ru", "Ru", "Ru", "Ru", "Ru", "O", "O", "O", "O", "O", "O", "O", "O", "O", "O", "O", "O", "O", "O", "O", "O", "O", "O", "Ti", "Ti", "Ti", "Ti", "Ti", "Ti", "Ti", "Ti", "Ti", "Ti", "Ti", "Ti", "Ti", "Ti", "Ti", "Ti", "Ti", "Ti", "Ti", "Ti", "Ti", "Ti", "Ti", "Ti", "Ti", "Ti", "Ti", "Ti", "Ti", "Ti", "Ti", "Ti", "Ti", "Ti", "Ti", "Ti", "Ti", "Ti", "Ti", "Ti", "Ti", "Ti", "Ti", "Ti", "Ti", "Ti", "Ti", "Ti", "Ti", "Ti", "Ti", "Ti", "Ti", "Ti", "Ti", "Ti", "Ti", "Ti", "Ti", "Ti"], "positions_angstrom": [[-3.16, 3.102, 5.5], [-9.477, -6.209, 5.5], [-9.477, -3.105, 5.5], [-3.16, -0.001, 5.5], [-3.16, -6.209, 5.5], [-3.16, -3.105, 5.5], [-6.318, -9.313, 6.749], [-6.318, -6.209, 6.749], [-6.318, -3.105, 6.749], [-0.001, -0.002, 6.749], [-6.318, -0.002, 6.749], [-6.318, 3.102, 6.749], [-9.477, -7.761, 6.582], [-9.477, -4.657, 6.582], [-9.477, -1.553, 6.582], [-3.16, 1.551, 6.582], [-3.16, -4.657, 6.582], [-3.16, -1.553, 6.582], [-5.114, 4.654, 6.62], [-11.432, -4.657, 6.62], [-5.114, -7.761, 6.62], [-5.114, 1.55, 6.62], [-5.114, -4.657, 6.62], [-5.114, -1.553, 6.62], [-7.522, -7.761, 6.62], [-7.522, -4.658, 6.62], [-7.522, -1.554, 6.62], [-7.522, -10.865, 6.62], [-7.522, 1.55, 6.62], [-1.205, -1.554, 6.62], [-3.159, 3.103, 7.896], [-9.477, -6.208, 7.896], [-9.477, -3.104, 7.896], [-3.159, -0.001, 7.896], [-3.159, -6.208, 7.896], [-3.159, -3.104, 7.896], [-6.317, -9.312, 8.608], [-6.317, -6.208, 8.608], [-6.317, -3.104, 8.608], [-0.0, -0.0, 8.608], [-6.317, -0.0, 8.608], [-6.317, 3.104, 8.608], [-3.159, 3.104, 9.824], [-9.476, -6.208, 9.824], [-9.476, -3.104, 9.824], [-3.159, 0.0, 9.824], [-3.159, -6.208, 9.824], [-3.159, -3.104, 9.824], [-6.317, -7.76, 9.824], [-6.317, -4.656, 9.824], [-6.317, -1.552, 9.824], [-6.317, -10.863, 9.824], [-6.317, 1.552, 9.824], [-6.317, 4.656, 9.824], [-8.246, -7.76, 9.824], [-8.246, -4.656, 9.824], [-8.246, -1.552, 9.824], [-1.929, 1.552, 9.824], [-8.246, 1.552, 9.824], [-1.929, -1.552, 9.824], [-10.705, -7.76, 9.824], [-10.705, -4.656, 9.824], [-4.388, -7.76, 9.824], [-4.388, 1.552, 9.824], [-4.388, -4.656, 9.824], [-4.388, -1.552, 9.824], [-6.318, -9.264, 11.044], [-6.372, -6.229, 11.083], [-6.384, -3.107, 11.038], [0.039, 0.004, 11.027], [-6.341, 0.023, 11.067], [-6.336, 3.06, 11.044], [-3.187, 3.157, 11.717], [-9.416, -6.262, 11.714], [-9.374, -3.066, 11.757], [-3.18, 0.046, 11.77], [-3.046, -6.157, 11.727], [-3.121, -3.168, 11.784], [-6.242, -9.292, 13.149], [-6.378, -6.281, 13.251], [-6.295, -3.118, 13.113], [0.101, 0.062, 13.039], [-6.041, 0.05, 13.136], [-6.32, 3.208, 13.094], [-9.496, -7.819, 13.076], [-9.41, -4.797, 12.824], [-9.389, -1.36, 12.965], [-3.016, 1.759, 12.994], [-3.268, -4.71, 13.117], [-3.095, -1.619, 12.887], [-5.084, 4.673, 13.061], [-11.33, -4.587, 12.87], [-5.038, -7.722, 13.498], [-4.984, 1.713, 13.346], [-5.186, -4.736, 12.903], [-5.033, -1.624, 12.869], [-7.602, -7.832, 13.751], [-7.593, -4.624, 13.539], [-7.429, -1.464, 13.198], [-7.412, -10.812, 12.902], [-7.607, 1.504, 13.852], [-1.167, -1.455, 12.928], [-4.522, 2.887, 15.563], [-10.413, -5.728, 16.185], [-9.529, -2.974, 14.256], [-2.6, 0.154, 14.305], [-8.807, 0.181, 16.341], [-3.857, -0.795, 16.266], [-1.502, -1.456, 14.828], [-4.181, 0.918, 15.041], [-4.777, -1.941, 14.768], [-5.37, -4.821, 14.855], [-6.303, -8.112, 15.286], [-7.408, -10.979, 14.863], [-6.409, 2.401, 15.255], [-7.502, -0.354, 14.822], [-7.825, -3.22, 15.174], [-8.357, -6.003, 14.885], [-9.006, -8.856, 15.23], [-2.789, -4.205, 15.367], [-10.021, -1.253, 15.269], [-10.893, -4.34, 14.789], [-11.294, -7.378, 15.016], [-2.466, 0.284, 17.456], [-4.427, 2.55, 17.482], [-5.39, -0.432, 17.473], [-6.003, -3.494, 17.431], [-6.86, -6.269, 17.345], [-7.713, -9.378, 17.5], [-6.81, 4.341, 17.499], [-7.503, 1.353, 17.53], [-8.203, -1.459, 17.452], [-9.12, -4.415, 17.322], [-9.585, -7.157, 17.399], [-3.284, -2.464, 17.37], [-4.078, -5.637, 17.539], [-4.817, -8.569, 17.561], [-12.037, -5.301, 17.384], [-1.98, -1.508, 19.734], [-4.086, 0.561, 19.734], [-4.928, -2.336, 19.734], [-5.77, -5.233, 19.734], [-6.613, -8.13, 19.734], [-7.455, -11.027, 19.734], [-6.192, 2.63, 19.734], [-7.034, -0.267, 19.734], [-7.876, -3.164, 19.734], [-8.718, -6.061, 19.734], [-9.561, -8.958, 19.734], [-2.822, -4.405, 19.734], [-9.982, -1.094, 19.734], [-10.824, -3.991, 19.734], [-11.666, -6.888, 19.734], [-2.401, 0.147, 22.047], [-4.507, 2.216, 22.047], [-5.349, -0.681, 22.047], [-6.192, -3.578, 22.047], [-7.034, -6.474, 22.047], [-7.876, -9.371, 22.047], [-6.613, 4.285, 22.047], [-7.455, 1.388, 22.047], [-8.297, -1.508, 22.047], [-9.14, -4.405, 22.047], [-9.982, -7.302, 22.047], [-3.243, -2.75, 22.047], [-4.086, -5.647, 22.047], [-4.928, -8.544, 22.047], [-12.088, -5.233, 22.047]]}, "work_of_adhesion_is_capped": "The calculated work to part is larger than the metal's own work of cohesion, so the work of adhesion is the latter. The work to part is the interface's, and a margin of under about 0.1 J/m² doesn't settle which would break first.", "notes_on_the_results": {"known_limit": "The work to part is the strained film's, while the metal's surface energy is the unstrained one. The contact angle, the cap on the work of adhesion and any interface energy therefore mix the two, and may be biased where the strain changes the film's area by over 5%, as it does in this cell. The size of that bias wasn't calculated. There is no Hubbard U, and no spin unless the metal is a magnet, so the oxide's metal ions at the cut face may be poorly described. ", "warnings": ["This interface has reacted: the film has pulled 4 O out of place, breaking each one's shortest bond to the ceramic. So these works are not those of an intact interface.", "The ceramic's top, from which the height is taken, is at its highest O, and 2.20 Å above the bare face's. Of the atoms in its outer 1 Å, 12 of 12 O have risen by 0.11 to 2.20 Å and 2 of 2 Ru have risen by 0.25 to 0.36 Å.", "Relaxed from where they part, the two sides would give 7.98 J/m². The work to part is less, since a side lies lower when it's relaxed as it was first made.", "The ceramic itself would cleave for less than the work of adhesion, at 3.43 J/m².", "In every placing that PET-MAD tried, some atom left its layer, so this interface is not abrupt.", "By PET-MAD's energies of known phases, these two would react, by 1.63 eV an atom. This is their contact before any new phase has grown."]}, "run_times": ["search of a film's placings with PET-MAD (168 atoms): 288 s on 16 vCPUs (AMD EPYC).", "r²SCAN+rVV10 relaxation of a slab, 7 runs (60 to 168 atoms): 64 to 4,895 s each on 16 vCPUs (Intel Xeon)."]}